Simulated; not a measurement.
{"formula": "NiGa2SnO6", "space_group": "R3", "property": "surface energy and band edges", "of": {"face": "(1 1 -2 0)", "terminations": ["O, with O at 0.19 Å and O at 0.32 Å beneath it as cut", "O, with O at 0.16 Å, O at 0.29 Å and NiGa2Sn at 1.01 Å beneath it as cut"]}, "method": {"name": "r²SCAN+U (U = 2.4 eV on Ni) on a slab, with HSE06 for the band edges that are marked so", "program": "dft", "known_error": "Magnets with a gap are untested, and on ten faces of other crystals ionisation energies were on average 0.8 eV too low in r²SCAN and 0.4 eV off in HSE06, and up to 1.7 and 1.1 too low. No slab in those tests had a U."}, "notes": ["The slab was started in the crystal's magnetic order, and no other was tried at the face.", "The band edges are the crystal's own, and leave out the face's states in the gap, which either side may hold.", "The moments are sizes, for each element's outermost atoms, however deep those lie. Each is within a sphere whose radius is about 0.4 of its atom's shortest bond, so a change in that bond at the face changes the value by that alone.", "The slab's two sides differ, so its energy and stress are their means, and any pair of numbers is in the order of the terminations.", "With a U, the d or f electrons at a face may have several states, and no other was sought.", "The slab is bare and stoichiometric. A learned potential (PET-OMat) chose its cut and starting positions, from which r²SCAN+U relaxed it, with its middle held. A reconstruction may have been missed.", "The values leave out spin–orbit coupling.", "The remaining notes are on the crystal's structure and ground state.", "In our tests on oxides of divalent Mn or Ni, the gap in r²SCAN with a U was mostly too narrow, by up to 1.8 eV.", "r²SCAN+U can choose the wrong magnetic order, or give one to a crystal that really has none."], "values": {"mean_surface_energy_J_per_m2": 1.71, "ionisation_energy_eV": [8.16, 7.76], "electron_affinity_eV": [5.65, 5.24], "ionisation_energy_hse06_eV": [8.88, 8.45], "electron_affinity_hse06_eV": [5.36, 4.94], "filled_surface_states_above_valence_top_eV": 1.25, "empty_surface_states_below_conduction_bottom_eV": 0.18, "mean_tensile_surface_stress_averaged_over_directions_N_per_m": 1.3, "outer_atoms_move_out_from_slab_middle_A": [{"O": 0.06}, {"O": 0.02}], "moment_within_spheres_of_topmost_atoms_μB": [{"Ni": 1.63}, {"Ni": 1.67}], "their_moment_within_spheres_in_the_crystal_μB": [{"Ni": 1.71}, {"Ni": 1.71}]}, "structure": {"cell": {"a": 5.116, "c": 13.731}, "sites": [["Ni", "3a", 0, 0, 0], ["Ga", "3a", 0, 0, 0.2107], ["Ga", "3a", 0, 0, 0.7065], ["Sn", "3a", 0, 0, 0.4978], ["O", "9b", 0.0384, 0.3548, 0.7702], ["O", "9b", 0.0421, 0.6845, 0.2697]], "relaxed_in": "r²SCAN+U (U = 2.4 eV on Ni)", "starting_structure": "a calculated one from the Alexandria database", "slab": {"atoms": 120, "thickness_A": 15.3, "surface_cell": {"a": 8.86, "b": 9.62, "gamma": 107.9}}}, "ground_state": {"method": "r²SCAN+U", "program": "dft", "energy_above_hull_meV_per_atom": 76, "magnetic_order": "antiferromagnetic"}, "notes_on_the_results": {"notes": ["The cut breaks 9.9 Ga–O (1.91 to 2.14 Å), 4.9 Ni–O (2.06 to 2.11 Å) and 4.9 Sn–O (2.03 to 2.11 Å) bonds per nm², for the two new faces together."]}, "run_times": {"this_property": ["The learned potential PET-OMat, first guess at the structure, which DFT may not use (20 atoms): 9 s on 4 vCPUs (AMD EPYC).", "The learned potential PET-OMat, screening and relaxations of candidate slabs, 8 runs: from 12 s (at most 96 atoms) to 5.9 min (at most 200 atoms, 7 faces) on 16 vCPUs, summing to 18 min.", "r²SCAN+U single point, 19 runs (spin-polarised): from 26 s (60 atoms, 16 k-points, cell with vacuum) to 17 min (120 atoms, 44 k-points, cell with vacuum) on 16 vCPUs, summing to 75 min.", "r²SCAN+U single point, 5 runs (20 atoms, spin-polarised): from 51 s (48 k-points) to 94 s (90 k-points) on 4 vCPUs (Intel Xeon), summing to 5.8 min.", "r²SCAN+U single point (180 atoms, 33 k-points, spin-polarised, cell with vacuum): 34 min on 32 vCPUs (Intel Xeon).", "r²SCAN+U relaxation in a fixed cell, 2 runs (4 k-points, spin-polarised, cell with vacuum, 6 steps): 83 s (80 atoms) and 3.3 min (120 atoms) on 16 vCPUs.", "r²SCAN+U single point with band energies (120 atoms, 9 k-points, bands at 17 k-points, spin-polarised, cell with vacuum): 10 min on 16 vCPUs (Intel Xeon).", "r²SCAN+U single point with band energies (20 atoms, 32 k-points, bands at 1 k-point, spin-polarised): 22 s on 4 vCPUs (Intel Xeon).", "HSE06 single point with band energies (20 atoms, 32 k-points, bands at 2 k-points, spin-polarised): 87 s on 16 vCPUs (AMD EPYC).", "HSE06 single point (80 atoms, 4 k-points, spin-polarised, cell with vacuum): 3.8 min on 16 vCPUs (AMD EPYC).", "Together these used 49 vCPU-hours.", "These runs were for 7 cuts of its faces together."]}}